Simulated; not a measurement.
{"formula": "TlNdS2", "space_group": "R-3m", "property": "point defect", "of": {"defect": "interstitial Tl"}, "method": {"name": "HSE06 supercell at one k-point, with the atoms held where r²SCAN+rVV10 left them after a search in PBEsol, and corrected for its size", "program": "VASP 6.6.1, with our DFT code for the band gap and the permittivities, and pydefect 0.10.1 for the correction"}, "notes": ["Charges from +1 to −1 were calculated, in a supercell of 48 atoms whose images lie 11.4 Å apart. There, at one mean-value k-point, away from Γ, VASP relaxed seven defect structures with PBEsol, and then, with r²SCAN+rVV10, the best at each charge that the defect held. A relaxation stops, often at its first step in the second functional, once it is predicted to gain under 4 meV more in the first or 8 meV in the second, and that gain is counted. One that runs out of steps may have up to 50 meV left. The size correction (after Kumagai and Oba) uses a static permittivity of 20 to 27 by axis.", "Each charge's spin was chosen at a k-point that splits degenerate levels, and in PBEsol unless another came close there, so a higher one may be the true one. Only its likeliest places were calculated, so a lower one may have been missed. Only the nearest neighbours are listed, so longer bonds may be left out.", "The remaining notes are on the crystal's structure and ground state.", "Nd is calculated as trivalent, with its 4f electrons held in the core, so their moment and levels are left out. Its PAW file is pslibrary's, regenerated with an added f projector that was set by agreement with VASP.", "The gap in r²SCAN+rVV10 is typically 20 to 30% too narrow, by our tests.", "The ground state's values with spin–orbit coupling are our DFT code's without it, plus the changes that VASP finds in r²SCAN, since our DFT code can't add it with our PAW files that hold 4f electrons in the core."], "caution": "Some of these results are doubtful; see the notes after them.", "structure": {"cell": {"a": 4.145, "c": 22.288}, "sites": [["Tl", "3a", 0, 0, 0], ["Nd", "3b", 0, 0, 0.5], ["S", "6c", 0, 0, 0.2358]], "relaxed_in": "r²SCAN+rVV10", "starting_structure": "a calculated one from the Materials Project"}, "values": {"host_band_gap_eV": 2.16, "stable_charges": [1, 0, -1], "transition_levels": [{"charges": "+1/0", "above_valence_band_eV": 1.42, "below_conduction_band_eV": 0.74}, {"charges": "0/-1", "above_valence_band_eV": 1.55, "below_conduction_band_eV": 0.6}]}, "ground_state": {"method": "r²SCAN+rVV10", "program": "our DFT code", "energy_above_hull_meV_per_atom": 0, "magnetic_order_without_4f_moments": "none"}, "notes_on_the_results": {"notes": ["VASP then ran HSE06 on three of the defect's structures and on the perfect cell, with the atoms held. Those are the states that were stable in r²SCAN or might become so, and the hybrid hasn't tested any other charge. The valence-band top is the perfect cell's highest level, moved by r²SCAN's step from its k-point to the true top, and the gap of 2.2 eV is HSE06's by our DFT code. These values leave out spin–orbit coupling, which hardly changes the ground state's gap. The 4f electrons of Nd are held in the core, so any band edge, level or trapping that they would bring is left out.", "As the Fermi level rises through the gap, the defect's charge goes from +1 to 0, then −1. (+1/0) lies 1.42 eV above the valence-band top and 0.74 eV below the conduction-band bottom. (0/−1) lies 1.55 eV above the valence-band top and 0.60 eV below the conduction-band bottom.", "Counting from the valence-band top, the study from r²SCAN+rVV10's energies, in the same gap, has (+1/0) at 1.41 eV; (0/−1) at 1.54 eV. Not all of that study's levels are settled.", "At a charge of +1, it has 4 S at 2.94 to 2.97 Å, 3 Tl at 3.03 Å and 1 Nd at 3.39 Å. At a charge of 0, with one unpaired electron and 46% of the atoms' spin on two Tl, it has 3 Tl at 2.92 to 3.22 Å, 3 S at 2.93 Å and 1 Nd at 3.53 Å, and one Tl atom has moved 1.4 Å away from it. At a charge of −1, it has 3 Tl at 2.87 to 3.18 Å, 3 S at 2.95 Å and 1 Nd at 3.43 Å, and one Tl atom has moved 1.4 Å away from it.", "The charge 0 is stable by only 0.07 eV, which is within this method's error, so it may not be stable at all."], "on_the_method": {"known_error": "This sort of defect wasn't checked systematically, but donors' levels deeper than 0.1 eV were 0.3 eV from measured ones on average, and anion vacancies' 0.5 eV."}}, "run_times": {"this_property": ["Our DFT code, r²SCAN single point, 2 runs (4 atoms): 5 s (100 k-points) and 6 s (392 k-points) on 4 vCPUs (AMD EPYC).", "Our DFT code, r²SCAN single point with band energies, 3 runs (4 atoms): from 6 s (100 k-points, bands at 42 k-points) to 8 s (100 k-points, bands at 68 k-points) on 4 vCPUs (AMD EPYC), summing to 20 s.", "Our DFT code, HSE06 single point with band energies, 2 runs (4 atoms, 100 k-points): 2.1 min (bands at 1 k-point) and 2.5 min (bands at 3 k-points) on 16 vCPUs (AMD EPYC).", "Our DFT code, r²SCAN DFPT Γ-point phonons, permittivity and Born charges with their ground state (4 atoms, 196 k-points, 256-point k-mesh for the field's response in a reduced basis, 1,920-point k-mesh for the sum of the electric susceptibility): 4.1 min on 4 vCPUs (AMD EPYC).", "pydefect, finite-size charge corrections, 13 runs: 2 to 4 s each on 4 vCPUs, summing to 32 s.", "Its runs, timed or not, include those on the perfect crystal, and the semilocal search for the defect's structures."]}}